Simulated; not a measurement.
{"formula": "VCr2Mn", "space_group": "Immm", "property": "magnetic ground state among collinear orders", "method": {"name": "r²SCAN", "program": "dft", "known_error": "On metals of V to Ni other than oxides and halides in our tests, it told rightly whether a magnet has a net moment or is an antiferromagnet in 82 of 96, made strong magnets' net moments 14% too large on average, and gave moments to 13 of 22 that have no magnetic order. Its competing phases and elements may have used any of our builds. Put on one zero, their energies agreed within 0.13 meV per atom in nine of ten, but about one magnetic run in fifty ended in another state."}, "notes": ["The moments are spins alone, and a site's is that within a sphere whose radius is about 0.4 of its atom's shortest bond.", "r²SCAN puts the magnetic metals Cr, Fe and Co too low in energy beside many of their compounds, so one that has been made can seem unstable, most of all where that element is among its competing phases.", "Plain r²SCAN's moments in the antiferromagnetic metals that we tested were about right where the measured ones are large, but 1 to 2 μB too high where those are about 2 μB or less. Plain r²SCAN also gives moments, small or large, to many metals that have no magnetic order."], "caution": "Some of these results are doubtful; see the notes after them.", "structure": {"cell": {"a": 3, "b": 4.184, "c": 8.406}, "sites": [["V", "2a", 0, 0, 0], ["Cr", "4j", 0.5, 0, 0.2463], ["Mn", "2c", 0.5, 0.5, 0]], "relaxed_in": "r²SCAN", "starting_structure": "a calculated one from the Alexandria database"}, "values": {"magnetic_order": "antiferromagnetic", "kind_of_order_is_decided_in_this_method": true, "net_moment_μB_per_formula_unit": 0.0, "site_moments_μB": {"V": [1.83, -1.83], "Cr": [2.48, -2.48], "Mn": [2.99, -2.99]}, "list_of_orders": [{"order": "the ground state's order (spins opposed in all of the Cr–V pairs at 2.56 Å, all of the Mn–V pairs at 2.57 Å and all of the Cr–Cr pairs at 2.57 Å)", "energy_meV_per_magnetic_atom": -334}, {"order": "Mn opposed to V (spins opposed in none of the Cr–V pairs at 2.56 Å, all of the Mn–V pairs at 2.57 Å and none of the Cr–Cr pairs at 2.57 Å) (1.0 μB on V and 0.3 μB on Cr)", "energy_meV_per_magnetic_atom": 0}, {"order": "spins opposed in none of the Cr–V pairs at 2.56 Å, all of the Mn–V pairs at 2.57 Å and all of the Cr–Cr pairs at 2.57 Å (0.9 μB on V)", "energy_meV_per_magnetic_atom": 42}]}, "ground_state": {"method": "r²SCAN", "program": "dft", "energy_above_hull_meV_per_atom": 28}, "notes_on_the_results": {"notes": ["By their coarse meshes of k-points, the list's energies can be several meV off.", "Spins are opposed in all of the Cr–V pairs at 2.56 Å and in all of the Mn–V pairs at 2.57 Å. The spins form alternating (100) layers, 1.5 Å apart.", "This is the lowest state found from 25 collinear starts. The list's distances and energies, per V or Cr or Mn atom, are from rougher runs with fewer k-points, on one structure close to the final one. With the two compared states relaxed and with the full k-points, this state lies 205 meV per V or Cr or Mn atom below the state without moments."]}}